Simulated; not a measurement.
{"formula": "BaPdGaSn", "space_group": "R3m", "property": "orbital make-up of the electronic states", "method": {"name": "r²SCAN, with Löwdin's projections of the states", "program": "our DFT code", "known_error": "In our tests on 61 crystals, our DFT code and VASP agreed within 0.05 eV on a centre and 1 point on a share nine times in ten, but another choice of orbitals often changes a share by 10 to 60% of itself, and typically moves a centre by 0.1 eV, or by 0.3 for an early metal's d and 0.7 for a metal's p."}, "notes": ["Our DFT code projects the states on free atoms' orbitals, made orthogonal by Löwdin's method, and our own script averages over energy, so counts and shares are approximate.", "A shell's centre is the mean energy of the middle 80% of its filled states, over all its element's atoms, and its marks are the means around their 10% and 90% points. Its count includes its share of the bonds, so a formally empty shell has one too.", "Energies are from the Fermi level, and states are counted down to −12 eV, or −17 for Ba 5p, Ga 4s, Ga 4p, Sn 5s and Sn 5p. A shell may have gaps between its marks, so its centre is a mean and needn't be a level. Weight in a distant band can pull a mark far out, and the centre too.", "Densities of states are of both spins, and are converged to about 5%, except beside narrow peaks and in dips. Those at the Fermi level are averaged over about 0.1 eV, so beside a steep edge they take in its tail.", "The rest of the states lies in shells that aren't named, such as most elements' outer s, or in no orbital, as between the atoms. Most metals' empty p shells aren't projected on, so their neighbours' counts and shares take in part of that weight.", "The empty d shell of Ba is projected on for the shares, and not for the counts.", "The d shell of Ba is wide enough to take in part of the neighbours' states, so its weight at the Fermi level can be too high.", "These states are calculated without spin–orbit coupling, which would split Ba 5p and Sn 5p."], "values": {"filled_shells": {"Ba 5p": {"electrons_per_atom": 6.0, "centre_eV": -13.76, "lower_mark_eV": -14.0, "upper_mark_eV": -13.4}, "Pd 4d": {"electrons_per_atom": 9.4, "centre_eV": -3.1, "lower_mark_eV": -4.5, "upper_mark_eV": -1.9}, "Ga 4s": {"electrons_per_atom": 1.4, "centre_eV": -5.89, "lower_mark_eV": -8.8, "upper_mark_eV": -1.4}, "Ga 4p": {"electrons_per_atom": 2.4, "centre_eV": -2.47, "lower_mark_eV": -7.7, "upper_mark_eV": -0.3}, "Sn 5s": {"electrons_per_atom": 1.5, "centre_eV": -7.04, "lower_mark_eV": -9.1, "upper_mark_eV": -2.4}, "Sn 5p": {"electrons_per_atom": 2.9, "centre_eV": -2.36, "lower_mark_eV": -6.2, "upper_mark_eV": -0.4}}, "states_at_the_fermi_level_per_eV_per_atom": 0.53, "mean_states_per_eV_per_atom_in_ranges_from_the_fermi_level": {"−1.5 to 0 eV": 0.6, "−0.3 to 0 eV": 0.66, "0 to 0.3 eV": 0.36, "0 to 1.5 eV": 0.43}, "shares_at_the_fermi_level_percent": {"Sn 5p": 27, "Ga 4p": 26, "Ba 5d": 24, "Pd 4d": 13, "Ga 4s": 3, "Sn 5s": 1, "the rest": 6}, "states_at_the_fermi_level_per_eV_per_atom_of_its_element": {"Ba 5d": 0.51, "Pd 4d": 0.28, "Ga 4s": 0.067, "Ga 4p": 0.56, "Sn 5s": 0.018, "Sn 5p": 0.58}}, "structure": {"cell": {"a": 4.458, "c": 18.761}, "sites": [["Ba", "3a", 0, 0, 0], ["Pd", "3a", 0, 0, 0.188], ["Ga", "3a", 0, 0, 0.5448], ["Sn", "3a", 0, 0, 0.799]], "relaxed_in": "r²SCAN", "starting_structure": "a calculated one from the Alexandria database"}, "ground_state": {"method": "r²SCAN", "program": "our DFT code", "energy_above_hull_meV_per_atom": 76, "magnetic_order": "none"}, "notes_on_the_results": {"notes": ["Within 1.5 eV of the Fermi level the density of states, per eV and atom and averaged over about 0.1 eV, is highest (0.86) at −1.10 eV. It stays above half of that from −1.33 to −0.88 eV. Within 1.5 eV of the Fermi level it is lowest (0.19) at +0.50 eV."]}, "run_times": {"this_property": ["Our DFT code, r²SCAN single point with density of states, 2 runs (4 atoms, 9×9×9 k-mesh, 17×17×17 k-mesh for the density of states): 19 to 20 s each on 16 vCPUs (AMD EPYC).", "Of these, the runs added for the analysis of the shells (methods run: r²SCAN) used 5.3 vCPU-minutes.", "Of these, the runs added for the analysis of the Fermi level (methods run: r²SCAN) used 5.1 vCPU-minutes.", "A calculation may also rest on runs that weren't added for it."]}}